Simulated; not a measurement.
{"formula": "K2PdSe10", "space_group": "Pbam", "property": "relaxed structure and ground state", "method": {"name": "r²SCAN+D4", "program": "dft", "in_general": "The crystal is relaxed with density functional theory in a plane-wave PAW code, using r²SCAN+D4, with spin. That is r²SCAN, a meta-GGA functional, with the D4 correction for dispersion forces. DFT starts from a learned potential's guess (PET-MAD or PET-OMat) where that lies near the starting structure, and from the starting structure too where the guess goes far. A few collinear magnetic orders are tried wherever a moment survives, and the relaxation keeps the starting symmetry unless such an order lowers it. All this is at 0 K, for perfectly ordered crystals, without zero-point energy, spin–orbit coupling or a Hubbard U. D4 adds an attraction between pairs of atoms, whose strength goes by their elements, their numbers of neighbours and their estimated charges, and a term for triples. For many elements the pairs' strength can change abruptly with the number of neighbours, which put steps of up to 40 meV per atom in the energies of their measured crystals as we scaled the cells. Such steps turned up with Be, Na, Mg, K, Ca, Cr, Mn, Fe, Co, Ni, Rb, Sr, Tc, Ru, Pd, In, Sn, Cs, Ba, Eu, Re, Os, Tl and Pb, though seldom with some of them. Smaller ones, of up to about 7 meV per atom, also turned up with some of the other elements, most often Mo and W."}, "notes": ["The dispersion term of r²SCAN+D4 can change abruptly with an atom's number of neighbours. As we scaled measured crystals' cells, this put steps of up to 12 meV per atom in the energies of some with K, and of up to 23 meV per atom in the energies of some with Pd. We didn't check this crystal or its elements' references for such a step. One could make its cell and energy wrong."], "structure": {"cell": {"a": 8.37, "b": 16.554, "c": 11.052}, "sites": [["K", "4g", 0.2232, 0.1217, 0], ["K", "4h", 0.2453, 0.3875, 0.5], ["Pd", "4e", 0, 0, 0.251], ["Se", "4g", 0.1445, 0.4078, 0], ["Se", "4h", 0.1784, 0.1779, 0.5], ["Se", "8i", 0.0339, 0.8541, 0.2307], ["Se", "8i", 0.1552, 0.6508, 0.3318], ["Se", "8i", 0.2027, 0.3243, 0.1673], ["Se", "8i", 0.2103, 0.5169, 0.2704]], "relaxed_in": "r²SCAN+D4", "starting_structure": "a measured one from the Crystallography Open Database", "before_relaxation": {"space_group": "Pbam", "cell": {"a": 8.293, "b": 16.432, "c": 10.987}, "sites": [["K", "4g", 0.2224, 0.1256, 0], ["K", "4h", 0.2329, 0.3881, 0.5], ["Pd", "4e", 0, 0, 0.2515], ["Se", "4g", 0.1464, 0.4106, 0], ["Se", "4h", 0.1729, 0.1763, 0.5], ["Se", "8i", 0.0353, 0.8535, 0.2322], ["Se", "8i", 0.1555, 0.6524, 0.3329], ["Se", "8i", 0.1992, 0.3249, 0.1666], ["Se", "8i", 0.2083, 0.5175, 0.2692]]}}, "values": {"volume_Å3_per_atom": 29.45, "density_g_per_cm3": 4.23, "formation_energy_eV_per_atom": -0.448, "band_gap_eV": 1.05, "least_direct_gap_eV": 1.05, "magnetic_order": "none"}, "measured": ["The calculation began from the structure of COD 8107492 (Kim, Zeitschrift für Kristallographie - New Crystal Structures, 2023, doi:10.1515/ncrs-2023-0081)."], "notes_on_the_results": {"notes": ["Relaxed K₂PdSe₁₀: space group Pbam, 52 atoms in the primitive cell, 29.45 Å³ per atom, 4.23 g/cm³", "Neighbours: K1 and K2 have 10 Se at 3.33 to 3.88 Å [2 more Se at 4.42 to 4.51 Å]. Pd has 4 Se (2 at 2.44 and 2 at 2.45 Å) [PdSe₄ square]. Se1, Se2, Se4 and Se5 have 2 Se at 2.36 to 2.37 Å (103 to 108° apart) and 2 K at 3.51 to 3.88 Å. Se3 and Se6 have 1 Se at 2.36 Å, 1 Pd at 2.44 to 2.45 Å (Se–Se–Pd 109 to 110°) and 2 K at 3.33 to 3.55 Å. The shortest K–Pd distance is 3.90 Å.", "DFT ends in this structure both from the starting structure and from a learned potential's guess.", "Formation energy: −0.448 eV per atom, from bcc K (space group Im-3m), fcc Pd (space group Fm-3m, ferromagnetic in r²SCAN+D4, unlike the real metal; the moments lower it by about 10 meV per atom) and trigonal Se (space group P3_121).", "Magnetism: no moments survive from a start with parallel spins.", "Band gap (r²SCAN+D4): 1.05 eV, direct, at Γ."]}, "run_times": {"this_calculation": ["The learned potential PET-MAD, first guess at the structure, which DFT may not use (52 atoms): 24 s on 4 vCPUs (AMD EPYC).", "r²SCAN+D4 single point, 3 runs (52 atoms): from 29 s to 46 s (both of those: 8 k-points, spin-polarised) on 16 vCPUs, summing to 1.9 min.", "r²SCAN+D4 relaxation, 2 runs (52 atoms): 28 s (4 k-points, 6 steps) and 43 s (8 k-points, 7 steps) on 16 vCPUs (AMD EPYC).", "r²SCAN+D4 single point with band energies, 2 runs (52 atoms, 8 k-points): 24 s (bands at 4 k-points) and 55 s (bands at 33 k-points) on 16 vCPUs (AMD EPYC).", "Together these used 72 vCPU-minutes."]}}